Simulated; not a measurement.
{"formula": "BaNi2Ga", "space_group": "R-3m", "property": "surface energy and work function", "of": {"face": "(1 0 -1 4)", "termination": "Ni, with BaGa at 0.73 Å beneath it as cut"}, "method": {"name": "r²SCAN on a slab", "program": "dft", "known_error": "In our r²SCAN tests, work functions were 0.2 eV too low on average and up to 0.7 (37 faces of 16 crystals), and five elements' mean surface energies within 21% of measurement; compounds' are untested."}, "notes": ["The slab has no spin, so any moment that Ni would take up at the face is left out.", "The surface stress is rough: in our test on one face of a metal, it went from 0.8 to 1.9 N/m with the mesh and the thickness.", "The slab is bare and stoichiometric. A learned potential (PET-OMat) chose its cut and starting positions, from which r²SCAN relaxed it. A reconstruction may have been missed, and no other thickness was tried."], "caution": "Some of these results are doubtful; see the notes after them.", "values": {"surface_energy_J_per_m2": 0.95, "work_function_eV": 2.86, "tensile_surface_stress_averaged_over_directions_N_per_m": 0.7, "outer_atoms_move_out_from_slab_middle_A": {"Ni": -0.47}}, "structure": {"cell": {"a": 4.184, "c": 16.451}, "sites": [["Ba", "3a", 0, 0, 0], ["Ni", "6c", 0, 0, 0.1828], ["Ga", "3b", 0, 0, 0.5]], "relaxed_in": "r²SCAN", "starting_structure": "a calculated one from the Open Quantum Materials Database", "slab": {"atoms": 24, "thickness_A": 16.3, "surface_cell": {"a": 4.18, "b": 7.31, "gamma": 90.0}}}, "ground_state": {"method": "r²SCAN", "program": "dft", "energy_above_hull_meV_per_atom": 0, "magnetic_order": "none"}, "notes_on_the_results": {"notes": ["Those differ slightly, which adds to the error of any difference between the runs, and can by itself fail a check.", "The cut breaks 13.1 Ba–Ga (3.65 Å), 13.1 Ba–Ni (3.01 to 3.46 Å), 6.5 Ni–Ga (2.43 Å) and 6.5 Ni–Ni (2.47 Å) bonds per nm², for the two new faces together."]}, "run_times": {"this_property": ["The learned potential PET-OMat, first guess at the structure, which DFT may not use (4 atoms): 10 s on 4 vCPUs (AMD EPYC).", "The learned potential PET-OMat, screening and relaxations of candidate slabs, 3 runs (at most 112 atoms): from 24 s (1 face) to 3.3 min (13 faces) on 16 vCPUs, summing to 4.1 min.", "r²SCAN relaxation in a fixed cell, 4 runs (cell with vacuum): from 20 s (16 atoms, 81 k-points, 5 steps) to 3.4 min (32 atoms, 35 k-points, 9 steps) on 16 vCPUs, summing to 5.4 min.", "r²SCAN single point (24 atoms, 104 k-points, cell with vacuum): 1.8 min on 16 vCPUs (Intel Xeon).", "r²SCAN single point, 5 runs: from 20 s (16 atoms, 169 k-points, cell with vacuum) to 1.7 min (32 atoms, 70 k-points, cell with vacuum) on 16 vCPUs, summing to 4.6 min.", "r²SCAN single point, 2 runs (4 atoms): 71 s (3,211 k-points) and 74 s (2,496 k-points) on 4 vCPUs.", "Together these used 4.4 vCPU-hours.", "These runs were for 4 cuts of its faces together."]}}